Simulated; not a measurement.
{"formula": "K3SbTe3", "space_group": "P2_13", "property": "large polarons", "method": {"name": "r²SCAN+rVV10, by Fröhlich's model and Feynman's solution of it, from the band masses, the Born charges and the vibrations at Γ, with the response to a field in r²SCAN", "program": "dft", "known_error": "In our tests on six simple semiconductors and halides, the electrons' coupling lay within 20% of the value that follows from measurements in five (listed by Devreese, arXiv:cond-mat/0004497) and was half of it in CuCl (whose measured phonon we took from memory), and holes, edges of d or f bands and compounds of Pb, Bi or Po weren't tested."}, "notes": ["Spin–orbit coupling is left out. Where an edge is made of the levels of Sb or Te, other than s levels, it can change that carrier's mass severalfold, and the other values change with the mass.", "Masses are in electron masses, at the polar phonons' energy from each band edge, and α is the Fröhlich coupling. The model leaves out short-range forces, which can trap a carrier whatever its α.", "Here k is in the reciprocal vectors of the cell that is given.", "The remaining notes are on the crystal's structure and ground state.", "The gap in r²SCAN+rVV10 is typically 20 to 30% too narrow, by our tests.", "With spin–orbit coupling a gap in r²SCAN+rVV10 is usually too narrow, so it needn't be nearer the real one than the gap without."], "caution": "The crystal's structure or ground state is in some doubt; see the notes after the results.", "values": {"electron_frohlich_coupling": null, "electron_polaron_binding_meV": null, "electron_polaron_mass_m_e": null, "hole_frohlich_coupling": 6.88, "hole_polaron_binding_meV": null, "hole_polaron_mass_m_e": null, "mean_longitudinal_polar_phonon_meV": 15}, "structure": {"cell": {"a": 10.304}, "sites": [["K", "4a", 0.0765, 0.0765, 0.0765], ["K", "4a", 0.3177, 0.3177, 0.3177], ["K", "4a", 0.826, 0.826, 0.826], ["Sb", "4a", 0.5319, 0.5319, 0.5319], ["Te", "12b", -0.0001, 0.2257, 0.3863]], "relaxed_in": "r²SCAN+rVV10", "starting_structure": "a measured one from the Crystallography Open Database"}, "ground_state": {"method": "r²SCAN+rVV10", "program": "dft", "energy_above_hull_meV_per_atom": 0, "magnetic_order": "none"}, "notes_on_the_results": {"notes": ["ε∞ is 4.83 and ε₀ is 8.00, and 1/ε∞ − 1/ε₀, as a mean over directions, is 0.0820. The longitudinal polar modes that screen most lie between 11 and 22 meV.", "Electrons, at X: the conductivity mass is 4.2, and α uses ⟨√m⟩² = 6.1, over 2 bands. Summed over the polar modes, α is 6.15, and with a mean phonon of 15 meV the length √(ħ/2mω) is 6.4 Å. The polaron is bound by 107 meV, and its mass is 180. With the band's anisotropy, the coupling adds to the polaron's mass, to first order, as α = 9.17 would in a round band. The bands' mixing, which is left out, would make the polaron heavier. By direction and band, the masses run from about 1.0 to 130 or more, so one mass stands for them only roughly. The polaron's binding and mass are unsure, since so strongly coupled a carrier may well trap itself and hop, which a large polaron's model doesn't describe. The conductivity mass and the polaron's mass are unsure, since they depend on how the band is interpolated and averaged between the calculated directions. None of these numbers for the electrons counts as a value, since in some directions their band turns back short of the energy at which its mass is fitted, so that the fitted masses jump from one direction to the next.", "Holes, at a point near k = (0.22, 0, 0): the conductivity mass is 6.0, and α uses ⟨√m⟩² = 7.7. Summed over the polar modes, α is 6.88, and with a mean phonon of 15 meV the length √(ħ/2mω) is 5.7 Å. The polaron is bound by 123 meV, and its mass is 100. With the band's anisotropy, the coupling adds to the polaron's mass, to first order, as α = 8.02 would in a round band. By direction and band, the masses run from about 2.3 to 14 or more, so one mass stands for them only roughly. The polaron's binding and mass count as no value, since so strongly coupled a carrier may well trap itself and hop, which a large polaron's model doesn't describe.", "Each band within 0.12 eV of an edge is calculated out to 0.4 Å⁻¹ from it, and interpolated smoothly between the calculated directions. The conductivity mass is from the carriers' mean squared speed in those bands, by Boltzmann's weights. Their kT is set to two fifths of the phonons' energy, so that a parabolic band's current would be carried at that energy.", "For the coupling and the range of masses, a band is taken as a parabola in each direction, which understates α and the polaron's mass where it flattens further out. Where it doesn't reach the phonons' energy, the parabola is fitted where it comes nearest to that, and is rough. In the coupling, a split-off band counts by its Boltzmann factor at 300 K, or is left out if it's over 0.04 eV away and flat in some direction. A polaron's mass is the conductivity mass times the factor that Feynman's whole solution gives for the ellipsoid that best fits its band.", "The remaining notes are on the crystal's structure and ground state.", "The ground state's band edges weren't searched for again with spin–orbit coupling, so its gap with that may be too wide."]}, "run_times": {"this_property": ["r²SCAN+rVV10 finite-difference Γ-point phonons with their ground state (28 atoms, 3×3×3 k-mesh): 40 min on 16 vCPUs (AMD EPYC).", "r²SCAN DFPT permittivity and Born charges with their ground state (28 atoms, 3×3×3 k-mesh, 4×4×4 k-mesh for the field's response in a reduced basis): 11 min on 16 vCPUs (Intel Xeon).", "r²SCAN+rVV10 single point with band energies, 3 runs (28 atoms, 3×3×3 k-mesh): from 26 s (bands at 1 k-point) to 5.1 min (bands at 99 k-points) on 16 vCPUs (Intel Xeon), summing to 8.8 min.", "Together these used 16 vCPU-hours."]}}